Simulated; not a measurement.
{"material": "amorphous SiO₂/largely crystalline HfO₂ with an oxide layer of 50% La and 50% Lu", "family": "dipole layers between amorphous silica and largely crystalline hafnia", "design": {"dopant": "La", "codopant": "Lu", "share": 50}, "added_cations_1e14_per_cm2": {"La": 3.63, "Lu": 3.63}, "method": "Learned potentials made this structure. NEP89 quenched the two films, and PET-MAD relaxed them, and then, with every mass set to 25 u, melted the middle of the stack at 5000 K, held it at 3200 K for 4.5 ps, cooled it to 1400 K in 9 ps and then to 100 K, and relaxed it. r²SCAN at 500 eV (PAW, Γ point, dipole correction) then relaxed it for up to 12 steps, towards 0.12 eV/Å. Atoms tagged 0 stayed where the potentials put them, and those tagged 2 moved as one body. The undoped stacks' and crystalline oxides' values were calculated beforehand in the DFT code, with the same PAW files. A threshold shift is the vacuum step of a blank, which is the same stack with a layer of HfO₂, less this stack's.", "check_against_measurements": "This method missed its check: for six elements, differences between mean shifts were 0.32 V off, where 0.25 was allowed and predicting no change gives 0.44. That supports a large change's direction, and not its size. The other quantities are unchecked. No measured shift was compared for Lu.", "limits": "There is no silicon channel, gate metal or fixed charge, and the layer was put at the interface by hand. The potentials have no explicit long-range electrostatics. PET-MAD's energies favour large dipoles more than r²SCAN's do, so it probably exaggerates differences between layers. The slab's free faces can set its gap. The melt's height is fixed by an assumed volume for each oxide, which the added thickness mostly repeats.", "note": "This is one small glass. Its step scatters from glass to glass by 0.6 to 1.2 V, depending on the layer, so only the mean of many is a prediction. A state's shares are as the DFT code divides it among the atoms, and another division would give other shares.", "zero_of_the_shifts": "The blank only adds HfO₂ to HfO₂, which should shift nothing, yet its vacuum step lies 0.26 ± 0.05 V from that of the stack with no layer, for an unknown cause. So the zero of these shifts is unsure by about that much, and those from the blank were mostly more negative than the measured ones.", "threshold_shift_of_all_cells_V": {"mean": -0.413, "standard_error": 0.068, "cells": 128, "mean_from_the_stack_with_no_layer": -0.148}, "r2SCAN": {"vacuum_step_hafnia_less_silica_eV": -1.602, "slab_gap_eV": 3.755, "highest_filled_state_shares": {"O": 0.92, "Si": 0.04, "Hf": 0.0, "La": 0.0, "Lu": 0.03}, "lowest_empty_state_shares": {"O": 0.4, "Si": 0.0, "Hf": 0.6, "La": 0.0, "Lu": 0.0}, "threshold_shift_V": 0.207, "largest_force_left_eV_per_angstrom": 0.082, "dopants": {"La": {"effective_coordination_number": 4.35, "oxygen_bond_angstrom": 2.366, "share_of_its_oxygens_on_Si": 0.67, "share_of_its_oxygens_on_Hf": 0.33}, "Lu": {"effective_coordination_number": 5.55, "oxygen_bond_angstrom": 2.217, "share_of_its_oxygens_on_Si": 0.57, "share_of_its_oxygens_on_Hf": 0.48}}, "Si_O_Si_bridges": 40, "oxygens_on_one_Si": 17, "O_O_bonds": 0}, "structure_from_the_learned_potentials": {"cell_angstrom": [10.5, 10.5, 29.0], "elements": "O O Si O Si O O O O O Si Si O O O O O O O Si O O Si O O O O O Si O O O O Si O Si O Si O O Si O O O Si O O O Si O Si Si Si Si Si O O O O O O O O O Si Si Si Si O Si O Si O O O Hf O O O O O O O Hf Hf O O O O O Hf Hf O O O O O O Hf Hf O O Hf O Hf O O Hf Hf O Hf Hf O O Hf O Hf O O Hf O O O O O O Hf O Hf O O Hf O O O Hf O Hf Hf O O Hf Hf O La O O O La Lu O O La O O O O O Lu Lu La Lu O O", "tags": "11101100100001111100010011001010101110101001101101000000001100000111111121221212111222211121221111211111122112211222122221212222112211121122211211111111111111111111", "positions_angstrom": [[0.622, 3.272, 11.758], [10.212, 4.147, 9.266], [2.396, 0.378, 9.332], [2.556, 7.418, 8.55], [2.088, 2.593, 11.571], [4.794, 10.355, 14.66], [2.048, 0.667, 7.722], [3.734, 3.728, 5.789], [1.418, 9.61, 9.688], [0.396, 8.59, 7.505], [4.088, 7.032, 8.199], [5.14, 9.681, 6.67], [4.251, 5.845, 7.112], [3.228, 3.765, 11.428], [5.942, 2.627, 12.979], [8.59, 7.247, 16.756], [2.121, 5.148, 9.43], [3.364, 5.914, 13.293], [7.866, 5.01, 7.4], [4.957, 4.532, 6.473], [5.914, 10.472, 7.872], [8.256, 10.458, 9.233], [1.022, 4.642, 8.363], [4.654, 8.32, 7.409], [6.955, 1.675, 10.666], [6.144, 9.003, 9.963], [7.579, 8.41, 7.701], [7.849, 2.363, 8.139], [5.575, 9.23, 13.76], [9.134, 9.117, 5.628], [7.839, 6.719, 10.013], [1.551, 3.405, 7.451], [6.93, 4.373, 9.714], [1.189, 8.236, 8.853], [0.065, 7.438, 9.801], [9.829, 3.735, 10.862], [3.739, 8.003, 10.926], [7.139, 3.821, 8.219], [2.668, 8.281, 14.562], [9.204, 5.132, 5.257], [3.676, 7.029, 14.471], [6.347, 9.361, 5.595], [3.873, 10.435, 5.997], [9.004, 7.748, 12.026], [9.348, 6.83, 10.733], [7.524, 7.031, 5.514], [9.728, 5.392, 11.368], [2.007, 1.646, 10.236], [2.306, 0.413, 6.139], [3.887, 10.403, 9.826], [7.704, 5.474, 5.851], [7.001, 9.549, 8.695], [0.225, 5.644, 5.644], [2.143, 3.384, 5.909], [7.676, 8.526, 6.075], [5.615, 3.677, 7.69], [6.231, 4.824, 5.445], [2.024, 1.841, 5.406], [5.083, 6.399, 9.363], [9.446, 2.049, 10.346], [0.423, 7.21, 5.188], [0.58, 5.734, 7.238], [1.295, 9.807, 5.473], [1.266, 4.502, 5.08], [0.193, 8.676, 5.913], [6.458, 5.863, 10.177], [7.296, 2.335, 12.138], [8.145, 1.569, 9.537], [8.025, 1.288, 13.137], [9.35, 5.784, 16.413], [8.312, 3.617, 11.936], [4.686, 9.267, 10.741], [9.271, 6.9, 22.085], [2.135, 5.681, 18.202], [7.521, 9.653, 23.859], [5.774, 8.364, 23.479], [5.758, 5.287, 17.975], [2.275, 4.38, 21.896], [3.706, 8.509, 19.409], [4.025, 1.97, 23.918], [7.812, 0.844, 16.323], [6.217, 2.602, 18.976], [3.413, 3.594, 17.831], [9.277, 3.122, 23.484], [0.522, 0.536, 22.385], [5.779, 4.372, 21.899], [0.527, 1.97, 23.912], [4.119, 0.365, 20.27], [0.463, 0.419, 20.264], [9.016, 2.442, 18.758], [9.272, 8.365, 23.478], [9.536, 9.34, 19.835], [4.018, 9.654, 23.853], [7.522, 7.213, 23.906], [0.828, 3.064, 19.478], [8.464, 5.055, 15.306], [4.079, 5.651, 20.162], [0.759, 8.525, 19.324], [7.523, 5.781, 22.379], [7.529, 1.15, 18.287], [7.454, 0.068, 20.122], [2.396, 0.813, 18.366], [5.596, 9.442, 19.727], [0.386, 5.868, 15.969], [2.206, 9.796, 19.782], [4.02, 7.215, 23.905], [4.023, 4.41, 23.851], [2.329, 4.358, 19.744], [0.388, 1.491, 18.027], [0.518, 9.656, 23.85], [4.021, 5.784, 22.379], [7.511, 6.63, 18.447], [7.52, 5.205, 20.102], [7.527, 1.968, 23.92], [4.023, 0.536, 22.391], [0.524, 4.411, 23.847], [4.93, 4.215, 16.298], [5.777, 9.623, 21.901], [2.274, 6.903, 22.081], [5.777, 3.119, 23.486], [2.276, 1.651, 22.097], [7.171, 9.467, 14.064], [5.772, 6.897, 22.089], [5.744, 4.68, 14.599], [2.27, 9.626, 21.895], [9.275, 4.376, 21.896], [2.276, 3.122, 23.481], [5.776, 1.647, 22.104], [4.244, 1.763, 18.535], [0.643, 0.285, 16.377], [9.274, 1.651, 22.1], [7.524, 0.534, 22.392], [3.775, 6.282, 16.004], [0.525, 5.441, 20.314], [5.95, 7.887, 18.431], [2.272, 8.367, 23.475], [8.252, 7.847, 19.725], [5.616, 4.262, 19.844], [0.522, 5.786, 22.374], [7.527, 4.409, 23.854], [9.267, 9.626, 21.899], [9.571, 4.183, 19.724], [1.827, 4.575, 16.506], [0.523, 7.215, 23.901], [9.15, 10.034, 12.118], [5.208, 9.708, 12.224], [5.615, 0.19, 18.182], [3.955, 3.025, 20.15], [2.163, 0.022, 14.577], [3.379, 5.91, 11.026], [5.806, 5.701, 11.644], [2.563, 1.85, 12.941], [9.262, 9.569, 15.794], [5.191, 7.673, 14.103], [0.707, 3.035, 16.817], [10.472, 9.928, 13.814], [5.325, 2.292, 16.433], [9.278, 10.403, 18.173], [3.983, 6.817, 18.201], [6.421, 1.232, 14.8], [7.549, 5.605, 13.351], [4.112, 3.744, 13.339], [9.122, 5.183, 17.975], [3.19, 3.78, 15.242]]}, "structure_after_r2SCAN": {"cell_angstrom": [10.5, 10.5, 29.0], "elements": "O O Si O Si O O O O O Si Si O O O O O O O Si O O Si O O O O O Si O O O O Si O Si O Si O O Si O O O Si O O O Si O Si Si Si Si Si O O O O O O O O O Si Si Si Si O Si O Si O O O Hf O O O O O O O Hf Hf O O O O O Hf Hf O O O O O O Hf Hf O O Hf O Hf O O Hf Hf O Hf Hf O O Hf O Hf O O Hf O O O O O O Hf O Hf O O Hf O O O Hf O Hf Hf O O Hf Hf O La O O O La Lu O O La O O O O O Lu Lu La Lu O O", "tags": "11101100100001111100010011001010101110101001101101000000001100000111111121221212111222211121221111211111122112211222122221212222112211121122211211111111111111111111", "positions_angstrom": [[0.796, 3.337, 11.679], [10.195, 4.166, 9.237], [2.429, 0.388, 9.313], [2.556, 7.418, 8.55], [2.279, 2.681, 11.471], [5.204, 10.315, 14.689], [2.048, 0.667, 7.722], [3.734, 3.728, 5.789], [1.421, 9.625, 9.7], [0.396, 8.59, 7.505], [4.088, 7.032, 8.199], [5.14, 9.681, 6.67], [4.251, 5.845, 7.112], [3.424, 3.829, 11.269], [6.275, 2.484, 12.983], [9.331, 7.443, 16.531], [2.088, 5.168, 9.43], [3.591, 5.951, 13.219], [7.866, 5.01, 7.4], [4.957, 4.532, 6.473], [5.914, 10.472, 7.872], [8.298, 10.438, 9.172], [1.022, 4.642, 8.363], [4.654, 8.32, 7.409], [7.098, 1.677, 10.636], [6.162, 8.996, 9.96], [7.579, 8.41, 7.701], [7.849, 2.363, 8.139], [5.895, 9.257, 13.648], [9.134, 9.117, 5.628], [7.836, 6.685, 10.129], [1.551, 3.405, 7.451], [6.929, 4.358, 9.708], [1.189, 8.236, 8.853], [0.072, 7.443, 9.742], [9.949, 3.762, 10.842], [3.765, 8.063, 10.951], [7.139, 3.821, 8.219], [3.11, 8.323, 14.483], [9.204, 5.132, 5.257], [4.07, 7.067, 14.313], [6.347, 9.361, 5.595], [3.873, 10.435, 5.997], [9.168, 7.861, 11.947], [9.402, 6.855, 10.705], [7.524, 7.031, 5.514], [9.87, 5.455, 11.354], [2.073, 1.682, 10.182], [2.306, 0.413, 6.139], [3.914, 10.409, 9.804], [7.704, 5.474, 5.851], [7.001, 9.549, 8.695], [0.225, 5.644, 5.644], [2.143, 3.384, 5.909], [7.676, 8.526, 6.075], [5.615, 3.677, 7.69], [6.231, 4.824, 5.445], [2.024, 1.841, 5.406], [5.088, 6.415, 9.383], [9.599, 1.985, 10.264], [0.423, 7.21, 5.188], [0.58, 5.734, 7.238], [1.295, 9.807, 5.473], [1.266, 4.502, 5.08], [0.193, 8.676, 5.913], [6.443, 5.82, 10.203], [7.595, 2.289, 12.074], [8.253, 1.55, 9.488], [8.48, 1.276, 12.966], [10.02, 5.958, 16.13], [8.502, 3.636, 11.817], [4.73, 9.307, 10.74], [10.037, 7.022, 21.788], [2.808, 5.79, 17.936], [8.287, 9.775, 23.562], [6.54, 8.486, 23.182], [6.464, 5.394, 17.684], [3.041, 4.502, 21.599], [4.45, 8.631, 19.139], [4.791, 2.092, 23.621], [8.478, 0.972, 16.086], [6.97, 2.727, 18.722], [4.092, 3.72, 17.601], [10.043, 3.243, 23.187], [1.289, 0.658, 22.088], [6.545, 4.494, 21.602], [1.293, 2.092, 23.616], [4.881, 0.472, 19.982], [1.21, 0.531, 19.979], [9.76, 2.592, 18.488], [10.038, 8.487, 23.181], [10.276, 9.453, 19.55], [4.784, 9.776, 23.556], [8.288, 7.334, 23.609], [1.558, 3.178, 19.262], [9.027, 5.32, 15.06], [4.817, 5.778, 19.88], [1.495, 8.649, 19.045], [8.289, 5.903, 22.082], [8.276, 1.296, 18.054], [8.21, 0.229, 19.873], [3.129, 0.93, 18.084], [6.367, 9.537, 19.429], [1.042, 5.985, 15.65], [2.956, 9.916, 19.487], [4.786, 7.336, 23.608], [4.789, 4.532, 23.554], [3.066, 4.461, 19.453], [1.112, 1.632, 17.767], [1.284, 9.778, 23.553], [4.787, 5.905, 22.082], [8.215, 6.773, 18.174], [8.264, 5.365, 19.822], [8.293, 2.09, 23.623], [4.79, 0.658, 22.094], [1.291, 4.533, 23.55], [5.544, 4.267, 16.07], [6.543, 9.745, 21.604], [3.04, 7.025, 21.784], [6.543, 3.24, 23.189], [3.042, 1.772, 21.8], [7.48, 9.516, 13.861], [6.539, 7.019, 21.792], [6.283, 4.746, 14.352], [3.036, 9.748, 21.598], [10.041, 4.497, 21.599], [3.042, 3.244, 23.184], [6.542, 1.769, 21.807], [4.98, 1.866, 18.259], [1.303, 0.454, 16.105], [10.04, 1.773, 21.803], [8.29, 0.655, 22.095], [4.32, 6.286, 15.793], [1.272, 5.58, 20.025], [6.641, 7.993, 18.099], [3.038, 8.488, 23.178], [8.872, 8.046, 19.458], [6.36, 4.387, 19.553], [1.288, 5.907, 22.077], [8.294, 4.531, 23.557], [10.033, 9.748, 21.602], [10.323, 4.335, 19.427], [2.493, 4.731, 16.221], [1.289, 7.337, 23.604], [9.726, 10.144, 11.826], [5.25, 9.785, 12.215], [6.385, 0.287, 17.917], [4.719, 3.148, 19.872], [2.746, 0.111, 14.306], [3.334, 5.986, 10.999], [5.822, 5.58, 11.663], [2.842, 1.925, 12.781], [9.915, 9.723, 15.548], [5.59, 7.658, 13.883], [1.371, 3.21, 16.615], [11.012, 9.999, 13.538], [5.942, 2.348, 16.294], [10.007, 10.539, 17.915], [4.675, 6.921, 17.943], [6.912, 1.148, 14.694], [7.89, 5.879, 13.224], [4.626, 3.885, 13.05], [9.823, 5.332, 17.68], [3.833, 3.781, 15.011]]}, "run_times": ["melt and quench of 2 cells with the learned potential PET-MAD, 64 runs (164 atoms): 2,017 to 5,329 s each on 4 vCPUs (AMD EPYC, Intel Xeon).", "r²SCAN relaxation, 128 runs (164 atoms): 129 to 757 s each on 16 vCPUs (AMD EPYC, Intel Xeon).", "HSE06 single point, 4 runs (164 atoms): 446 to 732 s each on 16 vCPUs (AMD EPYC, Intel Xeon)."]}